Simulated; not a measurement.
{"formula": "MgTiRhZn", "space_group": "P4mm", "property": "Bader charges", "method": {"name": "r²SCAN, with Bader's analysis of the density", "program": "our DFT code", "known_error": "In our tests on over 100 crystals, our DFT code's and VASP's mean charges of an element differed by 0.01 e in the median, and by about 0.3 e at most, in perchlorates, where our DFT code's match a calculation with all the electrons."}, "notes": ["A Bader charge is not an oxidation state: in a salt it's usually smaller, and in an alloy it also counts how the atoms share the space.", "Our own script averages the atoms' charges, and gives any maximum of the density on a bond between two like atoms of a non-metal or metalloid to those atoms.", "Electrons between the atoms, as in an electride, count as an atom's unless the density has a maximum there."], "values": {"mean_charges_e": {"Mg": 1.56, "Ti": 1.37, "Rh": -1.83, "Zn": -1.1}, "mean_basin_volumes_Å3": {"Mg": 6.0, "Ti": 10.1, "Rh": 24.8, "Zn": 21.9}}, "structure": {"cell": {"a": 3.119, "c": 6.469}, "sites": [["Mg", "1a", 0, 0, 0], ["Ti", "1a", 0, 0, 0.4773], ["Rh", "1b", 0.5, 0.5, 0.2772], ["Zn", "1b", 0.5, 0.5, 0.7265]], "relaxed_in": "r²SCAN", "starting_structure": "a calculated one from the Alexandria database"}, "ground_state": {"method": "r²SCAN", "program": "our DFT code", "energy_above_hull_meV_per_atom": 26, "magnetic_order": "none"}, "run_times": {"this_property": ["Our DFT code, r²SCAN single point with Bader charges (4 atoms, 3,150 k-points): 25 s on 4 vCPUs (AMD EPYC)."]}}